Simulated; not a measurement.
{"material": "amorphous SiO₂/largely crystalline HfO₂ with an oxide layer of 75% In and 25% Ge", "family": "dipole layers between amorphous silica and largely crystalline hafnia", "design": {"dopant": "Ge", "codopant": "In", "share": 75}, "added_cations_1e14_per_cm2": {"Ge": 1.81, "In": 5.44}, "method": "Learned potentials made this structure. NEP89 quenched the two films, and PET-MAD relaxed them, and then, with every mass set to 25 u, melted the middle of the stack at 5000 K, held it at 3200 K for 4.5 ps, cooled it to 1400 K in 9 ps and then to 100 K, and relaxed it. r²SCAN at 500 eV (PAW, Γ point, dipole correction) then relaxed it for up to 12 steps, towards 0.12 eV/Å. Atoms tagged 0 stayed where the potentials put them, and those tagged 2 moved as one body. The undoped stacks' and crystalline oxides' values were calculated beforehand in the DFT code, with the same PAW files. A threshold shift is the vacuum step of a blank, which is the same stack with a layer of HfO₂, less this stack's.", "check_against_measurements": "This method missed its check: for six elements, differences between mean shifts were 0.32 V off, where 0.25 was allowed and predicting no change gives 0.44. That supports a large change's direction, and not its size. The other quantities are unchecked. No measured shift was compared for Ge. No measured shift was compared for In.", "limits": "There is no silicon channel, gate metal or fixed charge, and the layer was put at the interface by hand. The potentials have no explicit long-range electrostatics. PET-MAD's energies favour large dipoles more than r²SCAN's do, so it probably exaggerates differences between layers. The slab's free faces can set its gap. The melt's height is fixed by an assumed volume for each oxide, which the added thickness mostly repeats.", "note": "This is one small glass. Its step scatters from glass to glass by 0.6 to 1.2 V, depending on the layer, so only the mean of many is a prediction. A state's shares are as the DFT code divides it among the atoms, and another division would give other shares.", "zero_of_the_shifts": "The blank only adds HfO₂ to HfO₂, which should shift nothing, yet its vacuum step lies 0.26 ± 0.05 V from that of the stack with no layer, for an unknown cause. So the zero of these shifts is unsure by about that much, and those from the blank were mostly more negative than the measured ones. This layer's mean shift is negative from the blank and positive from the stack with no layer, so the calculation doesn't show which way it moves a threshold.", "threshold_shift_of_all_cells_V": {"mean": -0.143, "standard_error": 0.076, "cells": 127, "mean_from_the_stack_with_no_layer": 0.118}, "r2SCAN": {"vacuum_step_hafnia_less_silica_eV": -1.702, "slab_gap_eV": 3.086, "highest_filled_state_shares": {"O": 0.94, "Si": 0.01, "Hf": 0.01, "Ge": 0.0, "In": 0.04}, "lowest_empty_state_shares": {"O": 0.54, "Si": 0.01, "Hf": 0.06, "Ge": 0.02, "In": 0.37}, "threshold_shift_V": 0.611, "largest_force_left_eV_per_angstrom": 0.099, "dopants": {"Ge": {"effective_coordination_number": 3.91, "oxygen_bond_angstrom": 1.76, "share_of_its_oxygens_on_Si": 0.0, "share_of_its_oxygens_on_Hf": 0.75}, "In": {"effective_coordination_number": 4.24, "oxygen_bond_angstrom": 2.093, "share_of_its_oxygens_on_Si": 0.24, "share_of_its_oxygens_on_Hf": 0.67}}, "Si_O_Si_bridges": 45, "oxygens_on_one_Si": 6, "O_O_bonds": 0}, "structure_from_the_learned_potentials": {"cell_angstrom": [10.5, 10.5, 29.0], "elements": "O O O Si O O Si Si O O O O O O Si O O Si Si O O O Si O O Si Si Si Si O O O Si Si O O O O O O O O O Si O Si O O O O O O Si Si Si O Si O Si O Si O O Si O Si Si O O O O O O O Hf Hf O O O Hf O O O Hf O Hf Hf O O O O Hf O Hf O O Hf O Hf O Hf O O Hf O Hf O O O O O O Hf O O O O Hf Hf Hf O O O O O Hf O Hf O O O Hf Hf Hf O O Hf O Hf O O O O O O O Ge O In In O Ge O In O In O In O O O O O In O", "tags": "010101000100110001111001111100000010100001110011001100111000000011110011212111122111122221111111211112222122122221112211222111121211211221221121111111111111111111111", "positions_angstrom": [[1.491, 1.993, 8.745], [2.56, 2.567, 12.335], [9.067, 2.102, 5.24], [5.894, 0.935, 13.477], [9.126, 8.83, 7.397], [5.186, 5.009, 17.588], [10.117, 4.784, 8.121], [3.852, 3.66, 6.408], [1.049, 8.034, 7.464], [3.39, 10.451, 11.939], [8.272, 7.332, 5.397], [5.706, 0.946, 7.966], [7.349, 2.206, 9.626], [0.227, 10.238, 8.602], [5.2, 6.271, 7.023], [8.322, 10.027, 5.202], [3.523, 3.583, 7.969], [0.581, 0.941, 9.576], [2.086, 4.05, 11.82], [0.485, 4.134, 12.1], [7.731, 6.818, 9.932], [2.605, 4.09, 5.496], [10.39, 8.672, 8.4], [5.064, 8.185, 10.295], [9.446, 6.271, 11.798], [8.522, 2.244, 10.746], [7.603, 10.108, 11.452], [9.76, 4.761, 11.286], [1.323, 4.971, 5.871], [8.034, 4.657, 5.593], [4.728, 7.453, 6.017], [4.507, 6.543, 8.47], [7.152, 0.854, 8.718], [3.943, 8.838, 6.313], [2.546, 8.474, 10.238], [4.949, 4.838, 6.319], [10.093, 4.814, 9.704], [9.481, 3.463, 7.417], [6.614, 1.457, 5.521], [8.233, 0.871, 7.499], [0.058, 4.29, 5.131], [7.235, 10.166, 9.839], [1.153, 0.201, 10.89], [3.848, 8.084, 9.273], [1.112, 4.947, 7.499], [1.286, 8.006, 5.851], [9.905, 1.95, 10.004], [3.741, 1.888, 10.091], [4.82, 10.1, 5.886], [6.773, 6.34, 7.284], [8.521, 3.699, 11.483], [10.121, 7.911, 9.782], [9.26, 3.594, 5.8], [5.319, 1.043, 6.376], [2.782, 2.886, 9.214], [1.976, 10.059, 15.785], [3.645, 1.537, 11.681], [9.29, 6.03, 7.482], [9.034, 8.709, 5.773], [0.013, 8.662, 5.123], [8.076, 6.075, 6.4], [2.578, 8.879, 5.463], [1.52, 6.485, 5.374], [8.101, 0.973, 5.876], [6.466, 10.162, 12.615], [2.112, 9.508, 11.489], [8.909, 7.454, 10.775], [8.468, 8.756, 11.671], [3.565, 8.89, 7.892], [4.25, 2.17, 5.98], [1.42, 8.782, 12.749], [8.384, 1.004, 11.78], [6.901, 5.348, 23.17], [3.951, 1.455, 17.274], [4.189, 5.585, 23.27], [3.853, 1.97, 19.287], [5.659, 4.874, 11.814], [3.269, 9.239, 21.16], [6.22, 2.878, 16.603], [4.306, 1.682, 23.31], [8.213, 0.233, 23.312], [3.003, 3.646, 18.084], [2.88, 3.643, 20.366], [9.365, 5.406, 19.574], [8.224, 8.863, 18.536], [6.971, 7.275, 22.484], [1.407, 3.541, 21.701], [5.268, 7.298, 23.703], [10.487, 3.465, 23.29], [8.15, 0.305, 15.909], [10.219, 7.26, 19.942], [0.868, 3.502, 17.149], [9.304, 8.026, 15.49], [9.615, 1.776, 19.314], [8.305, 1.232, 20.891], [2.268, 3.84, 15.681], [9.564, 9.055, 23.105], [0.053, 5.069, 21.313], [4.545, 9.102, 19.602], [8.168, 2.277, 18.021], [7.739, 9.025, 16.631], [8.03, 8.033, 23.877], [8.316, 6.158, 21.339], [9.18, 5.084, 22.864], [5.696, 1.931, 21.877], [5.084, 7.1, 17.027], [2.72, 2.091, 22.228], [4.9, 5.372, 21.455], [9.845, 3.177, 15.996], [2.335, 4.997, 22.707], [2.984, 10.474, 23.47], [8.488, 8.988, 21.395], [6.391, 3.853, 21.722], [6.913, 7.155, 16.166], [2.369, 6.392, 20.287], [10.388, 3.661, 19.126], [10.263, 6.744, 23.35], [4.179, 8.912, 22.94], [4.002, 9.951, 16.145], [6.824, 3.848, 18.339], [4.637, 3.632, 23.785], [5.497, 10.492, 23.43], [8.024, 3.272, 22.768], [0.21, 5.566, 17.454], [0.537, 1.567, 17.824], [8.044, 2.303, 15.826], [1.428, 6.802, 15.339], [9.391, 1.777, 22.647], [3.316, 9.339, 18.09], [0.212, 0.327, 23.257], [8.105, 5.388, 17.966], [4.208, 3.439, 16.466], [6.833, 0.092, 21.804], [3.727, 5.288, 19.429], [2.379, 0.782, 19.837], [2.882, 7.325, 23.166], [1.693, 0.195, 21.736], [3.005, 6.307, 17.586], [1.299, 6.802, 21.958], [5.804, 8.746, 21.537], [0.291, 1.853, 21.148], [5.355, 3.449, 19.683], [0.841, 8.771, 22.073], [5.314, 0.426, 19.85], [7.816, 4.013, 20.18], [10.39, 10.218, 19.646], [9.41, 8.774, 19.788], [6.942, 2.1, 14.01], [6.334, 4.202, 13.549], [1.43, 10.216, 17.981], [7.886, 4.43, 14.893], [1.408, 6.864, 17.159], [5.044, 1.865, 12.435], [8.698, 5.991, 15.943], [2.764, 5.307, 12.525], [0.752, 8.716, 14.712], [5.021, 7.181, 19.108], [5.882, 6.341, 10.537], [4.697, 4.647, 14.856], [0.634, 8.339, 17.581], [5.739, 9.18, 17.23], [5.017, 0.39, 14.709], [2.361, 4.095, 10.215], [2.844, 5.552, 14.491], [4.034, 7.982, 15.601]]}, "structure_after_r2SCAN": {"cell_angstrom": [10.5, 10.5, 29.0], "elements": "O O O Si O O Si Si O O O O O O Si O O Si Si O O O Si O O Si Si Si Si O O O Si Si O O O O O O O O O Si O Si O O O O O O Si Si Si O Si O Si O Si O O Si O Si Si O O O O O O O Hf Hf O O O Hf O O O Hf O Hf Hf O O O O Hf O Hf O O Hf O Hf O Hf O O Hf O Hf O O O O O O Hf O O O O Hf Hf Hf O O O O O Hf O Hf O O O Hf Hf Hf O O Hf O Hf O O O O O O O Ge O In In O Ge O In O In O In O O O O O In O", "tags": "010101000100110001111001111100000010100001110011001100111000000011110011212111122111122221111111211112222122122221112211222111121211211221221121111111111111111111111", "positions_angstrom": [[1.491, 1.993, 8.745], [2.669, 2.559, 12.301], [9.067, 2.102, 5.24], [6.031, 0.907, 13.261], [9.126, 8.83, 7.397], [5.581, 4.69, 17.298], [10.117, 4.784, 8.121], [3.852, 3.66, 6.408], [1.049, 8.034, 7.464], [3.464, 10.443, 11.874], [8.272, 7.332, 5.397], [5.706, 0.946, 7.966], [7.36, 2.162, 9.681], [0.21, 10.232, 8.621], [5.2, 6.271, 7.023], [8.322, 10.027, 5.202], [3.523, 3.583, 7.969], [0.604, 0.937, 9.572], [2.184, 4.046, 11.809], [0.583, 4.125, 12.111], [7.792, 6.728, 9.869], [2.605, 4.09, 5.496], [10.39, 8.672, 8.4], [5.135, 8.21, 10.24], [9.473, 6.196, 11.79], [8.576, 2.167, 10.756], [7.679, 9.999, 11.345], [9.834, 4.693, 11.297], [1.323, 4.971, 5.871], [8.034, 4.657, 5.593], [4.728, 7.453, 6.017], [4.507, 6.543, 8.47], [7.152, 0.854, 8.718], [3.943, 8.838, 6.313], [2.599, 8.454, 10.194], [4.949, 4.838, 6.319], [10.094, 4.768, 9.706], [9.481, 3.463, 7.417], [6.614, 1.457, 5.521], [8.233, 0.871, 7.499], [0.058, 4.29, 5.131], [7.298, 10.1, 9.748], [1.217, 0.21, 10.868], [3.893, 8.077, 9.247], [1.112, 4.947, 7.499], [1.286, 8.006, 5.851], [9.947, 1.971, 9.984], [3.763, 1.864, 10.019], [4.82, 10.1, 5.886], [6.773, 6.34, 7.284], [8.6, 3.606, 11.542], [10.163, 7.859, 9.76], [9.26, 3.594, 5.8], [5.319, 1.043, 6.376], [2.783, 2.876, 9.197], [2.363, 9.813, 15.509], [3.717, 1.527, 11.606], [9.29, 6.03, 7.482], [9.034, 8.709, 5.773], [0.013, 8.662, 5.123], [8.076, 6.075, 6.4], [2.578, 8.879, 5.463], [1.52, 6.485, 5.374], [8.101, 0.973, 5.876], [6.499, 10.079, 12.443], [2.19, 9.504, 11.417], [8.958, 7.355, 10.732], [8.492, 8.64, 11.621], [3.565, 8.89, 7.892], [4.25, 2.17, 5.98], [1.508, 8.716, 12.619], [8.522, 0.851, 11.694], [7.335, 5.008, 22.761], [4.359, 1.107, 16.97], [4.623, 5.245, 22.861], [4.313, 1.655, 18.935], [5.785, 4.89, 11.741], [3.701, 8.914, 20.754], [6.623, 2.615, 16.245], [4.74, 1.342, 22.9], [8.647, -0.106, 22.903], [3.444, 3.298, 17.711], [3.335, 3.329, 19.984], [9.806, 5.081, 19.18], [8.632, 8.658, 18.128], [7.404, 6.936, 22.074], [1.841, 3.201, 21.292], [5.701, 6.958, 23.294], [10.921, 3.125, 22.88], [8.461, 0.044, 15.44], [10.616, 6.948, 19.52], [1.298, 3.206, 16.722], [9.633, 7.804, 15.218], [10.035, 1.497, 18.917], [8.733, 0.9, 20.486], [2.731, 3.643, 15.311], [9.997, 8.716, 22.696], [0.494, 4.741, 20.907], [4.986, 8.758, 19.207], [8.605, 2.0, 17.59], [8.081, 8.783, 16.236], [8.463, 7.694, 23.467], [8.75, 5.818, 20.93], [9.613, 4.745, 22.455], [6.13, 1.592, 21.467], [5.501, 6.72, 16.594], [3.154, 1.752, 21.819], [5.333, 5.032, 21.046], [10.295, 2.841, 15.581], [2.769, 4.658, 22.298], [3.418, 10.134, 23.06], [8.922, 8.649, 20.986], [6.825, 3.514, 21.313], [7.317, 6.865, 15.778], [2.792, 6.083, 19.863], [10.844, 3.35, 18.726], [10.696, 6.405, 22.94], [4.612, 8.572, 22.53], [4.354, 9.658, 15.825], [7.252, 3.551, 17.966], [5.07, 3.292, 23.375], [5.931, 10.153, 23.021], [8.458, 2.932, 22.359], [0.586, 5.269, 17.114], [0.945, 1.273, 17.438], [8.447, 2.049, 15.436], [1.708, 6.59, 15.064], [9.824, 1.437, 22.237], [3.71, 8.974, 17.73], [0.645, -0.012, 22.848], [8.492, 5.12, 17.615], [4.602, 3.154, 16.085], [7.267, -0.248, 21.395], [4.167, 4.963, 19.046], [2.825, 0.465, 19.45], [3.316, 6.986, 22.756], [2.126, -0.144, 21.327], [3.39, 5.982, 17.182], [1.733, 6.463, 21.549], [6.238, 8.406, 21.127], [0.721, 1.534, 20.739], [5.821, 3.107, 19.325], [1.275, 8.432, 21.663], [5.781, 0.064, 19.461], [8.294, 3.65, 19.779], [10.824, 9.916, 19.295], [9.832, 8.474, 19.366], [7.17, 1.995, 13.714], [6.749, 4.142, 13.301], [1.874, 9.949, 17.687], [8.347, 4.193, 14.586], [1.778, 6.585, 16.863], [5.165, 1.853, 12.26], [9.138, 5.751, 15.64], [2.922, 5.31, 12.418], [1.013, 8.523, 14.57], [5.469, 6.86, 18.68], [5.92, 6.351, 10.455], [5.196, 4.654, 14.719], [1.027, 8.081, 17.268], [6.08, 8.844, 16.808], [5.173, 0.409, 14.511], [2.369, 4.077, 10.193], [3.407, 5.65, 14.318], [4.395, 7.618, 15.152]]}, "run_times": ["melt and quench of 2 cells with the learned potential PET-MAD, 64 runs (165 atoms): 2,403 to 6,592 s each on 4 vCPUs (AMD EPYC, Intel Xeon).", "r²SCAN relaxation, 128 runs (165 atoms): 144 to 1,420 s each on 16 vCPUs (AMD EPYC, Intel Xeon).", "HSE06 single point, 4 runs (165 atoms): 436 to 690 s each on 16 vCPUs (AMD EPYC, Intel Xeon)."]}